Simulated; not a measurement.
{"formula": "AgScSbS4", "space_group": "Imma", "property": "phonon spectrum", "method": {"name": "harmonic phonons by finite displacements in r²SCAN", "program": "Our DFT code for the forces and phonopy 4.13 for the dynamical matrices, with our own scripts for the force constants, their interpolation and the sums", "known_error": "In our tests of r²SCAN, 11 of 136 crystals with a measured structure had an imaginary mode, and in 7 crystals whose lowest mode was at 20i to 73i cm⁻¹, VASP's lay within 9 cm⁻¹ of it. Those tests had phonopy's usual interpolation, and not this one, which hasn't been tested against measurement. It's least sure for the softest sound waves, which it can make too stiff or too soft, above all in layers, chains or molecules."}, "notes": ["The force constants are from frozen waves at 5 distinct wavevectors, on a superlattice that is at least 15 Å across.", "The electrons are smeared by 0.15 eV, which weakens any anomaly that comes from the Fermi surface.", "The zone's boundary is listed only where a wave doubles the cell.", "In a metal an imaginary mode can depend on the functional: in our test on a compound without moments, one of about 70i cm⁻¹ in r²SCAN was a real 75 in PBEsol.", "The k-points can move a metal's low modes far: in our tests a denser mesh raised one by half in one metal, and made a large imaginary one real in another.", "A negative frequency is an imaginary one.", "Wavevectors q are in the reciprocal axes of the conventional cell.", "The values leave out spin–orbit coupling."], "caution": "Some of these results are doubtful; see the notes after them.", "values": {"has_imaginary_modes": true, "most_imaginary_frequency_cm-1": -175, "most_imaginary_at": "q = (0, 0, 1)", "highest_frequency_cm-1": 348, "optical_frequencies_at_gamma_cm-1": [59, 61, 62, 62, 67, 71, 72, 76, 81, 99, 110, 140, 144, 161, 165, 180, 186, 199, 200, 207, 208, 210, 216, 216, 219, 222, 247, 248, 251, 256, 260, 284, 289, 290, 311, 317, 332, 337, 344], "frequencies_at_zone_boundary_cm-1": {"q = (0, 0, 1)": [-175, 39, 43, 51, 52, 58, 66, 70, 76, 78, 88, 103, 107, 116, 123, 145, 148, 151, 151, 160, 164, 191, 197, 205, 210, 212, 217, 227, 234, 247, 248, 249, 261, 271, 289, 291, 296, 297, 303, 319, 330, 332], "q = (0, 1/2, 1/2)": [-148, 33, 34, 48, 53, 61, 72, 72, 79, 79, 92, 94, 102, 120, 121, 139, 155, 159, 164, 173, 176, 187, 193, 204, 205, 218, 218, 230, 234, 239, 247, 255, 260, 262, 285, 287, 297, 302, 304, 325, 325, 348], "q = (1/2, 0, 1/2)": [38, 39, 52, 53, 57, 60, 68, 71, 74, 75, 76, 96, 124, 126, 138, 145, 145, 149, 172, 177, 183, 185, 197, 197, 211, 215, 218, 219, 226, 240, 242, 243, 274, 280, 289, 297, 300, 301, 310, 319, 333, 343], "q = (1/2, 1/2, 0)": [43, 43, 50, 50, 61, 61, 78, 78, 89, 89, 96, 96, 107, 107, 137, 137, 148, 148, 172, 172, 183, 183, 191, 191, 214, 214, 221, 221, 240, 240, 241, 241, 274, 274, 291, 291, 304, 304, 322, 322, 324, 324]}, "dispersion_cm-1": {"(ζ, 0, 0)": {"ζ = 0": [0, 0, 0, 59, 61, 62, 62, 67, 71, 72, 76, 81, 99, 110, 140, 144, 161, 165, 180, 186, 199, 200, 207, 208, 210, 216, 216, 219, 222, 247, 248, 251, 256, 260, 284, 289, 290, 311, 317, 332, 337, 344], "ζ = 1/2*": [-17, 38, 43, 53, 62, 63, 68, 71, 72, 75, 83, 91, 113, 130, 139, 142, 142, 166, 168, 172, 186, 188, 195, 199, 213, 214, 216, 226, 230, 238, 241, 243, 269, 283, 288, 298, 303, 308, 310, 314, 335, 336], "ζ = 1": [-175, 39, 43, 51, 52, 58, 66, 70, 76, 78, 88, 103, 107, 116, 123, 145, 148, 151, 151, 160, 164, 191, 197, 205, 210, 212, 217, 227, 234, 247, 248, 249, 261, 271, 289, 291, 296, 297, 303, 319, 330, 332]}, "(0, ζ, 0)": {"ζ = 0": [0, 0, 0, 59, 61, 62, 62, 67, 71, 72, 76, 81, 99, 110, 140, 144, 161, 165, 180, 186, 199, 200, 207, 208, 210, 216, 216, 219, 222, 247, 248, 251, 256, 260, 284, 289, 290, 311, 317, 332, 337, 344], "ζ = 1/2*": [-74, -47, 32, 45, 59, 59, 70, 70, 73, 81, 86, 90, 101, 107, 108, 124, 155, 158, 169, 176, 183, 183, 187, 204, 208, 216, 227, 231, 232, 238, 248, 254, 255, 266, 280, 287, 301, 303, 305, 324, 327, 343], "ζ = 1": [-175, 39, 43, 51, 52, 58, 66, 70, 76, 78, 88, 103, 107, 116, 123, 145, 148, 151, 151, 160, 164, 191, 197, 205, 210, 212, 217, 227, 234, 247, 248, 249, 261, 271, 289, 291, 296, 297, 303, 319, 330, 332]}, "(0, 0, ζ)": {"ζ = 0": [0, 0, 0, 59, 61, 62, 62, 67, 71, 72, 76, 81, 99, 110, 140, 144, 161, 165, 180, 186, 199, 200, 207, 208, 210, 216, 216, 219, 222, 247, 248, 251, 256, 260, 284, 289, 290, 311, 317, 332, 337, 344], "ζ = 1/2*": [-99, 31, 38, 50, 60, 63, 65, 69, 73, 76, 78, 84, 99, 107, 121, 145, 150, 159, 175, 177, 179, 194, 200, 203, 210, 210, 223, 229, 234, 236, 249, 250, 260, 260, 287, 289, 291, 307, 311, 326, 334, 339], "ζ = 1": [-175, 39, 43, 51, 52, 58, 66, 70, 76, 78, 88, 103, 107, 116, 123, 145, 148, 151, 151, 160, 164, 191, 197, 205, 210, 212, 217, 227, 234, 247, 248, 249, 261, 271, 289, 291, 296, 297, 303, 319, 330, 332]}}, "density_of_states": {"bin_width_cm-1": 20, "percent_of_modes": [0, 2, 7, 10, 7, 5, 4, 5, 5, 8, 8, 8, 5, 4, 7, 6, 5, 1], "percent_imaginary": 1.6}, "mean_frequency_cm-1": null, "zero_point_energy_meV_per_atom": null, "vibrational_entropy_J_per_K_mol_atoms": null, "isochoric_heat_capacity_J_per_K_mol_atoms": null}, "structure": {"cell": {"a": 7.579, "b": 7.683, "c": 10.898}, "sites": [["Ag", "4e", 0, 0.25, 0.6376], ["Sc", "4c", 0.25, 0.25, 0.25], ["Sb", "4a", 0, 0, 0], ["S", "8h", 0, 0.0217, 0.2385], ["S", "8i", 0.2423, 0.25, 0.0114]], "relaxed_in": "r²SCAN", "starting_structure": "a calculated one from the Alexandria database"}, "ground_state": {"method": "r²SCAN", "program": "our DFT code", "energy_above_hull_meV_per_atom": 23, "magnetic_order": "none"}, "notes_on_the_results": {"notes": ["For the interpolation, each force constant is shared among its pair's periodic images, with weights that fall as the seventh power of their distance, and the shares are then adjusted to meet Born and Huang's conditions of rotational invariance and zero stress. That leaves the modes at the superlattice's own wavevectors as they were calculated.", "The imaginary modes weren't calculated again with more k-points, although too few can make one where the bands are steep.", "There are imaginary modes at 2 of the 5 wavevectors that were calculated. The lowest calculated mode is 175i cm⁻¹ at the zone-boundary point q = (0, 0, 1). It has 99% of its kinetic energy on S. S moves furthest. So the crystal, as calculated, would distort at 0 K, unless zero-point motion prevents it. Heat can make such a structure stable, which harmonic phonons can't show.", "The sums over the modes don't count as values, since they need every mode to be real. With every imaginary mode, which is 1.6% of all, taken as a real one of the same size, the sums over the zone give a mean frequency of 180 cm⁻¹, a zero-point energy of 33.4 meV per atom, and at 298 K an entropy of 33.8 and a heat capacity of 23.1 J/(K·mol of atoms).", "The dispersion's lines are in the reciprocal axes of the conventional cell, and run from Γ up to the wave that doubles the primitive cell. A point with * is interpolated, which is least sure for the lowest branches, and can make a real mode imaginary, or an imaginary one real."]}, "run_times": {"this_property": ["Our DFT code, r²SCAN single point (14 atoms, 128 k-points): 26 s on 4 vCPUs (AMD EPYC).", "Our DFT code, r²SCAN single point, 64 runs: from 10 s (14 atoms, 128 k-points) to 44 s (28 atoms, 64 k-points) on 16 vCPUs (AMD EPYC), summing to 33 min.", "phonopy, phonon spectrum and thermal properties from given force constants (14 atoms): 2 s on 4 vCPUs (AMD EPYC).", "phonopy, phonon spectrum and thermal properties from given force constants (14 atoms): 2 s on 1 vCPU (Intel Xeon).", "phonopy, phonon density of states from given force constants (14 atoms): 1 s on 1 vCPU (Intel Xeon).", "phonopy, phonon dispersion from given force constants (14 atoms): 1 s on 1 vCPU (Intel Xeon).", "Together these used 8.8 vCPU-hours."]}}